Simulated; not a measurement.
{"formula": "Mg17PdZn11", "space_group": "Cm", "property": "plasma frequency and Fermi velocity", "method": {"name": "r²SCAN", "program": "The DFT code and BoltzTraP2 26.3.1", "known_error": "In our tests on 28 metals, its plasma frequencies missed the measured ones by 13% in the median and were mostly too high, most of all in the magnets Fe and FeSn, at 1.7 and 2.6 times the measured."}, "notes": ["BoltzTraP2 interpolated the bands from 6992 irreducible k-points. The sums over the Fermi surface are at 300 K, without spin–orbit coupling. The plasma frequency is Drude's, unscreened. All electrons are taken to have one mean free path λ, which isn't calculated. Correlations that make electrons heavier are left out."], "caution": "The crystal's structure or ground state is in some doubt; see the notes after the results.", "values": {"plasma_frequency_eV": 4.25, "rms_fermi_velocity_1e5_m_per_s": 6.56, "resistivity_times_mean_free_path_1e-16_ohm_m2": 19.0, "lowest_plasma_frequency_eV": 4.17, "highest_plasma_frequency_eV": 4.38, "resistivity_times_mean_free_path_along_best_axis_1e-16_ohm_m2": 17.8, "resistivity_times_mean_free_path_along_worst_axis_1e-16_ohm_m2": 19.6}, "structure": {"cell": {"a": 10.172, "b": 14.276, "c": 8.815, "beta": 125.14}, "sites": [["Mg", "2a", 0, 0, 0], ["Mg", "2a", -0.0134, 0, 0.3745], ["Mg", "2a", 0.3183, 0, 0.0593], ["Mg", "2a", 0.3291, 0, 0.7192], ["Mg", "2a", 0.7194, 0, 0.4216], ["Mg", "4b", 0.1202, 0.1992, 0.0315], ["Mg", "4b", 0.2792, 0.3611, 0.7119], ["Mg", "4b", 0.3113, 0.3009, 0.4003], ["Mg", "4b", 0.367, 0.3463, 0.1024], ["Mg", "4b", 0.4815, 0.1611, 0.3097], ["Mg", "4b", 0.4977, 0.1694, 0.7173], ["Pd", "2a", 0.6832, 0, 0.8871], ["Zn", "2a", 0.5084, 0, 0.5297], ["Zn", "4b", 0.0909, 0.4074, 0.0758], ["Zn", "4b", 0.0482, 0.0905, 0.7141], ["Zn", "4b", 0.1443, 0.182, 0.53], ["Zn", "4b", 0.2327, 0.0932, 0.3484], ["Zn", "4b", 0.3231, 0.1838, 0.8981]], "relaxed_in": "r²SCAN", "starting_structure": "a calculated one from the Alexandria database"}, "ground_state": {"method": "r²SCAN", "program": "dft", "energy_above_hull_meV_per_atom": 30, "magnetic_order": "none"}, "notes_on_the_results": {"notes": ["The plasma frequency is 4.38 eV at 2° from c, 4.20 at 2° from the normal to the bc plane and 4.17 along b, with a root mean square of 4.25. On their own k-mesh, these sums have 0.29 states per eV and atom at the Fermi level.", "The resistivity times λ is 17.8 × 10⁻¹⁶ Ω m² along c, 19.6 normal to the bc plane and 19.6 along b, with a harmonic mean of 19.0.", "The remaining notes are on the crystal's structure and ground state.", "The crystal's relaxation moved far from the starting structure."]}, "run_times": {"this_property": ["r²SCAN single point with band energies, 19 runs (29 atoms, 96 k-points): from 79 s (bands at 54 k-points) to 12 min (bands at 999 k-points) on 16 vCPUs (Intel Xeon), summing to 2.0 h.", "BoltzTraP2, band interpolation and Boltzmann transport, 5 runs (29 atoms): from 5 s (15 bands, 54 irreducible k-points) to 30 s (16 bands, 2,373 irreducible k-points) on 4 vCPUs, summing to 58 s.", "BoltzTraP2, band interpolation and Boltzmann transport (29 atoms, 16 bands, 6,992 irreducible k-points): 2.2 min on 32 vCPUs (Intel Xeon).", "Together these used 33 vCPU-hours."]}}